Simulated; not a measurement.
{"formula": "Na2CuMnF8", "space_group": "C2/m", "property": "relaxed structure and formation energy", "method": {"name": "r²SCAN+U (U = 1.7 eV on Mn)", "program": "dft", "known_error": "On oxides and halides with a U in our tests, it missed measured formation enthalpies by 0.03 eV per atom and volumes by 1% on average. Its competing phases and elements may have used any of our builds. Put on one zero, their energies agreed within 0.13 meV per atom in nine of ten, but about one magnetic run in fifty ended in another state."}, "notes": ["The hull is built from a list of measured and predicted phases of these elements, in the same method. Most of those were relaxed by a learned potential and then loosely by DFT, which in a few left the potential's cell as it was.", "The energies of the metals with a U, and of O₂, F₂ and Cl₂, each have a shift that is fitted to measured formation enthalpies.", "In our tests on fluorides of Cr and Co, the method favoured the metal's higher valence by about 0.2 eV per metal atom, which bears on the energy above the hull.", "A label such as F1 counts that element's sites, in the structure's order.", "The formation energy is relative to bcc Na, fcc Cu, Mn's fitted energy and F₂'s fitted energy.", "Our list of phases has no other structure of this formula, so none was compared.", "Its gap is called direct or indirect in the zone of the magnetic cell, which is twice as large as the crystal's primitive cell and folds its bands.", "r²SCAN+U can choose the wrong magnetic order, or give one to a crystal that really has none."], "caution": "Some of these results are doubtful; see the notes after them.", "structure": {"cell": {"a": 7.074, "b": 6.679, "c": 6.427, "beta": 90.79}, "sites": [["Na", "4i", 0.4953, 0, 0.2471], ["Cu", "2a", 0, 0, 0], ["Mn", "2c", 0, 0, 0.5], ["F", "4g", 0, 0.2709, 0], ["F", "4h", 0, 0.2692, 0.5], ["F", "4i", 0.1678, 0, 0.2855], ["F", "4i", 0.1801, 0, 0.7043]], "relaxed_in": "r²SCAN+U (U = 1.7 eV on Mn)", "before_relaxation": {"source": "a calculated one from the Alexandria database", "space_group": "P-1", "cell": {"a": 4.941, "b": 4.989, "c": 6.649, "alpha": 87.92, "beta": 87.44, "gamma": 85.62}, "sites": [["Na", "2i", 0.4853, 0.4817, 0.7526], ["Cu", "1a", 0, 0, 0], ["Mn", "1b", 0, 0, 0.5], ["F", "2i", 0.1555, 0.1371, 0.7282], ["F", "2i", 0.2183, 0.1773, 0.3184], ["F", "2i", 0.2526, 0.7112, 0.5033], ["F", "2i", 0.2645, 0.7194, 0.0008]]}}, "values": {"formation_energy_eV_per_atom": -2.565, "energy_above_hull_meV_per_atom": 35, "band_gap_eV": 1.82, "gap_is_direct": true, "least_direct_gap_eV": 1.82, "density_g_per_cm3": 3.46, "volume_Å3_per_atom": 12.65, "magnetic_order": "antiferromagnetic", "kind_of_order_is_decided_in_this_method": false, "net_moment_μB_per_formula_unit": 0.0, "dimensions_of_bonding": 3, "is_polar": false, "nearest_neighbours_Å": {"Mn–F": 1.8, "Cu–F": 1.81, "Na–F": 2.21}, "neighbours": {"Na": "6 F at 2.21 to 2.33 Å [NaF₆ octahedron, angles 84 to 96°]", "Cu": "6 F (2 at 1.81, 2 at 2.17 and 2 at 2.30 Å, the nearest two 180° apart)", "Mn": "6 F (2 at 1.80, 2 at 1.82 and 2 at 1.83 Å) [MnF₆ octahedron, angles 85 to 95°]", "F1": "1 Cu at 1.81 Å and 2 Na at 2.21 Å", "F2": "1 Mn at 1.80 Å and 2 Na at 2.24 Å", "F3 and F4": "1 Mn at 1.82 to 1.83 Å, 1 Cu at 2.17 to 2.30 Å and 1 Na at 2.31 to 2.33 Å"}, "shortest_distances_of_other_pairs_Å": {"Na–Na": 3.18, "Cu–Mn": 3.21, "Na–Cu": 3.7, "Na–Mn": 3.71}, "lowest_mixture_of_other_formulas": [{"formula": "Na2MnF6", "space_group": "P4_2/mnm", "share_of_atoms": 0.75, "formation_energy_eV_per_atom": -2.852, "structure_is_from": "OQMD"}, {"formula": "CuF2", "space_group": "P2_1/c", "share_of_atoms": 0.25, "formation_energy_eV_per_atom": -1.847, "structure_is_from": "the Materials Project"}], "energy_above_that_mixture_meV_per_atom": 35}, "notes_on_the_results": {"notes": ["DFT reaches this structure both by itself and after a learned potential has taken the relaxation's first steps. No distortion of lower symmetry was looked for, except any that an order of spins or orbitals brings, so the crystal may be unstable against one.", "The crystal's relaxation began in space group P-1 with 12 atoms in the primitive cell, and ended within 0.03 Å of the higher symmetry of space group C2/m.", "Through its 6 F, Na shares edges with 2 Na, and corners with 4 Cu and 4 Mn. Through its 6 F, Cu shares edges with 2 Mn, and corners with 8 Na. Through its 6 F, Mn shares edges with 2 Cu, and corners with 8 Na.", "The relaxed crystal is itself among the listed phases, one from Alexandria.", "The magnetic order is undecided, since the lowest states are too close to rank with confidence.", "The gap depends on the order: in r²SCAN+U and on the same k-points, another state, with a net moment of 2.0 μB per formula unit, has a gap that is 0.12 eV narrower.", "Occupations of the d shells' natural orbitals, out of 1 for each spin, with U = 1.7 eV on Mn: Mn, majority 0.99 × 3, 0.41, 0.40 and minority 0.29, 0.28, 0.14, 0.13, 0.12.", "The crystal has moments on Cu, which has no U, and in our tests on such compounds the gap in r²SCAN+U was typically a third of HSE06's."]}, "run_times": {"relaxation_and_ground_state": ["The learned potential PET-OMat, first guess at the structure, which DFT may not use (12 atoms): 11 s on 4 vCPUs (AMD EPYC).", "r²SCAN+U single point, 9 runs: from 9 s (12 atoms, 60 k-points, spin-polarised) to 31 s (24 atoms, 18 k-points, spin-polarised, light settings) on 4 vCPUs, summing to 2.5 min.", "r²SCAN+U single point, 6 runs (24 atoms, 24 k-points, spin-polarised, light settings): 5 to 28 s each on 16 vCPUs, summing to 55 s.", "r²SCAN+U relaxation, 8 runs (spin-polarised): from 11 s (12 atoms, 256 k-points, 2 steps) to 39 s (24 atoms, 128 k-points, 2 steps) on 16 vCPUs, summing to 2.8 min.", "r²SCAN+U single point with band energies, 2 runs (24 atoms, 128 k-points, spin-polarised): 45 s (bands at 29 k-points) and 89 s (bands at 139 k-points) on 16 vCPUs (Intel Xeon).", "Together these used 1.8 vCPU-hours."]}}